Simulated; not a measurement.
{"formula": "Cs2NbTe3", "space_group": "Cmcm", "property": "magnetic ground state among collinear orders", "method": {"name": "r²SCAN+rVV10", "program": "dft", "known_error": "On insulators without a U in our tests, it told rightly whether a magnet has a net moment or is an antiferromagnet in 124 of 135, missed measured ordered moments by 0.4 μB on average, and gave an order to 9 of 22 that really have none. Its competing phases and elements may have used any of our builds. Put on one zero, their energies agreed within 0.13 meV per atom in nine of ten, but about one magnetic run in fifty ended in another state."}, "notes": ["The moments are spins alone, and a site's is that within a sphere whose radius is about 0.4 of its atom's shortest bond.", "A label such as Te1 counts that element's sites, in the structure's order.", "The values with spin–orbit coupling rest on a further run, with no atom moved and the spins started along c. All the others leave it out.", "Without a U, the gap in r²SCAN+rVV10 of a compound with moments on an open d shell can be several times too narrow."], "caution": "Some of these results are doubtful; see the notes after them.", "structure": {"cell": {"a": 13.179, "b": 10.24, "c": 7.593}, "sites": [["Cs", "8g", 0.1543, 0.1746, 0.25], ["Nb", "4c", 0, 0.5915, 0.25], ["Te", "4c", 0, 0.8476, 0.25], ["Te", "8e", 0.362, 0, 0]], "relaxed_in": "r²SCAN+rVV10", "starting_structure": "a calculated one from the Open Quantum Materials Database"}, "values": {"magnetic_order": "ferromagnetic", "kind_of_order_is_decided_in_this_method": false, "net_moment_μB_per_formula_unit": 1.0, "magnetisation_T": 0.045, "site_moments_μB": {"Nb": 0.79, "Te1": -0.03, "Te2": -0.03}, "with_spin_orbit": {"sizes_of_spin_moments_μB": {"Nb": 0.79}, "net_spin_moment_μB_per_formula_unit": 1.0}, "without_it_on_the_same_k_points": {"sizes_of_spin_moments_μB": {"Nb": 0.79}, "net_spin_moment_μB_per_formula_unit": 1.0}, "list_of_orders": [{"order": "parallel spins", "energy_meV_per_magnetic_atom": 0}, {"order": "spins opposed in none of the Nb–Nb pairs at 4.23 Å and half at 8.27 Å", "energy_meV_per_magnetic_atom": 0.1}, {"order": "spins opposed in none of the Nb–Nb pairs at 4.23 Å and all at 8.27 Å", "energy_meV_per_magnetic_atom": 0.2}, {"order": "spins opposed in 1/4 of the Nb–Nb pairs at 4.23 Å and half at 8.27 Å", "energy_meV_per_magnetic_atom": 12.0}, {"order": "spins opposed in all of the Nb–Nb pairs at 4.23 Å and half at 8.27 Å (0.6 μB on Nb)", "energy_meV_per_magnetic_atom": 51}]}, "ground_state": {"method": "r²SCAN+rVV10", "program": "dft", "energy_above_hull_meV_per_atom": 57}, "notes_on_the_results": {"notes": ["By their coarse meshes of k-points, the list's energies can be several meV off.", "The magnetic order is undecided, since the lowest states are too close to rank with confidence. One of them has opposed spins and no net moment, and the values are for another.", "This is the lowest state found from nine collinear starts. The list's distances and energies, per Nb, are from rougher runs with fewer k-points, on the structure relaxed from parallel spins. With the full k-points, and relaxed only where that promised a gain, the best other state lies 0.2 meV per Nb higher. The list leaves out further states, from +25 up."]}}